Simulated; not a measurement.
{"formula": "RbAlF4", "space_group": "P4/mmm", "property": "Seebeck coefficient against doping and temperature", "of": {"carriers": "holes"}, "method": {"name": "Boltzmann equation at a constant relaxation time, on HSE06's bands with spin–orbit coupling, as our own script fitted them to its levels and r²SCAN's", "program": "The DFT code and BoltzTraP2 26.3.1", "known_error": "In our only tests with gaps over 1 eV in r²SCAN, on three oxides and TiCoSb, whose gaps reach 2.2 eV, it fell short of all 14 measured coefficients, typically by a third."}, "notes": ["BoltzTraP2 interpolated the bands from 139 k-points that symmetry leaves distinct, and misses further points near the edges by about 1 meV.", "Each mass is that of one parabolic band with as many holes and the same conductivity or Seebeck coefficient.", "The values without an axis are for grains of all orientations side by side.", "While one sign of carrier conducts, the coefficient depends on how the relaxation time changes with energy, and not on its length. The second set of values has scattering in proportion to the density of states, which in doped crystals missed measurements by more, nearly always falling short, and sometimes had the wrong sign.", "Doping only moves the Fermi level in the static crystal's bands, which is crude at 10²¹ per cm³. Phonon drag and polarons are left out, and whether the crystal can be so doped or so heated isn't calculated.", "The remaining notes are on the crystal's structure and ground state.", "A measured crystal that otherwise matches it is reported with a distortion to a lower symmetry, which the calculated one lacks.", "The gap of a halide in r²SCAN is typically 25 to 35% too narrow, by our tests."], "caution": "Some of these results are doubtful; see the notes after them.", "values": {"net_doping_per_cm3": [1e+18, 1e+19, 1e+20, 1e+21], "seebeck_coefficient_microvolt_per_K": {"300 K": [793, 595, 397, 207], "600 K": [868, 670, 471, 275], "900 K": [901, 702, 504, 306]}, "seebeck_coefficient_with_scattering_by_density_of_states_microvolt_per_K": {"300 K": [729, 531, 334, 153], "600 K": [845, 647, 449, 258], "900 K": [899, 701, 503, 307]}, "seebeck_coefficient_by_axis_microvolt_per_K": {"a": {"300 K": [802, 604, 406, 217], "600 K": [881, 683, 485, 288], "900 K": [913, 715, 517, 319]}, "c": {"300 K": [776, 578, 380, 187], "600 K": [834, 636, 437, 239], "900 K": [860, 662, 463, 264]}}, "conductivity_over_relaxation_time_1e18_per_ohm_m_s": {"300 K": [0.0058, 0.058, 0.58, 5.4], "600 K": [0.0044, 0.044, 0.44, 4.2], "900 K": [0.0038, 0.038, 0.37, 3.7]}, "conductivity_over_relaxation_time_by_axis_1e18_per_ohm_m_s": {"a": {"300 K": [0.0057, 0.057, 0.57, 5.4], "600 K": [0.0047, 0.047, 0.47, 4.6], "900 K": [0.0043, 0.043, 0.43, 4.2]}, "c": {"300 K": [0.006, 0.06, 0.6, 5.4], "600 K": [0.0037, 0.037, 0.37, 3.5], "900 K": [0.0027, 0.027, 0.26, 2.5]}}, "fermi_level_below_the_valence_band_top_eV": {"300 K": [-0.17, -0.12, -0.05, 0.01], "600 K": [-0.41, -0.29, -0.17, -0.05], "900 K": [-0.66, -0.48, -0.3, -0.12]}, "conductivity_mass_in_electron_masses": {"300 K": [4.9, 4.9, 4.9, 5.2], "600 K": [6.4, 6.4, 6.4, 6.6], "900 K": [7.5, 7.5, 7.5, 7.7]}, "seebeck_mass_in_electron_masses": {"300 K": [10, 10, 10, 10], "600 K": [9.1, 9.1, 9.1, 8.9], "900 K": [7.8, 7.8, 7.8, 7.7]}, "highest_power_factor_over_relaxation_time_1e10_W_per_m_K2_s": {"300 K": 23, "600 K": 32, "900 K": 34}, "doping_at_that_power_factor_per_cm3": {"300 K": 1e+21, "600 K": 1e+21, "900 K": 1e+21}, "seebeck_coefficient_at_that_power_factor_microvolt_per_K": {"300 K": 207, "600 K": 275, "900 K": 306}, "gap_of_these_bands_eV": 9.4}, "structure": {"cell": {"a": 3.658, "c": 6.267}, "sites": [["Rb", "1a", 0, 0, 0], ["Al", "1d", 0.5, 0.5, 0.5], ["F", "2e", 0, 0.5, 0.5], ["F", "2h", 0.5, 0.5, 0.2186]], "relaxed_in": "r²SCAN", "starting_structure": "a calculated one from the Materials Project"}, "ground_state": {"method": "r²SCAN", "program": "dft", "energy_above_hull_meV_per_atom": 0, "magnetic_order": "none"}, "notes_on_the_results": {"notes": ["The bands are r²SCAN's, corrected by a fit to HSE06's own levels at 60 k-points. Near the edges the fit misses a point that is left out of it by about 1 meV, on average.", "The bands have a gap of 9.40 eV, against a gap of 8.06 eV in r²SCAN with spin–orbit coupling.", "Within 0.3 eV of their top, the valence bands have maxima at A (one valley, shared by 2 bands) and at X (2 valleys). Valleys with a barrier of under 15 meV between them count as one.", "The highest power factor is sought among the dopings of 10¹⁷ to 10²¹ per cm³ that give the coefficient the carriers' own sign, and leave the Fermi level within 0.5 eV of the gap. At 300, 600 and 900 K it is still rising at one of those limits."]}, "run_times": {"this_property": ["r²SCAN+SOC single point with band energies, 4 runs (6 atoms, 100 k-points): from 10 s (bands at 4 k-points) to 20 s (bands at 54 k-points) on 4 vCPUs (Intel Xeon), summing to 55 s.", "r²SCAN+SOC single point with band energies (6 atoms, 100 k-points, bands at 106 k-points): 13 s on 16 vCPUs (Intel Xeon).", "Gaussian-process model of a hybrid's correction to the bands, 3 runs: 1 s each on 4 vCPUs (AMD EPYC), summing to 3 s.", "HSE06+SOC single point with band energies, 2 runs (6 atoms, 75 k-points, light settings): 28 s (bands at 20 k-points) and 58 s (bands at 28 k-points) on 16 vCPUs (Intel Xeon).", "BoltzTraP2, band interpolation and Boltzmann transport (6 atoms, 7 bands, 139 irreducible k-points): 8 s on 4 vCPUs (AMD EPYC).", "BoltzTraP2, band interpolation and search for valleys (6 atoms, 7 bands, 139 irreducible k-points): 3 s on 4 vCPUs (AMD EPYC).", "Together these used 31 vCPU-minutes."]}}